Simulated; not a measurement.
{"material": "amorphous Ga₀.₇Si₀.₃O₁.₆₅ on GaN", "family": "amorphous insulators on GaN and silicon carbide", "design": {"channel": "GaN", "host": "Ga", "guest": "Si", "share": 0.3, "nitrogen": 0}, "what": "one periodic stack of amorphous Ga₀.₇Si₀.₃O₁.₆₅ and GaN(0001), with two interfaces", "formula": "Ga154H18N120O88Si14", "method": "Quenched from the melt with the learned potential PET-MAD, and partly relaxed in r²SCAN with the channel's inner planes held. The barriers use this stack's line-up, HSE06 edges for the channel, and dielectric-dependent PBE0 edges for the vibrating glass. The channel is two mirrored halves, whose backs are capped with hydrogen and face each other across a gap.", "check_against_measurements": {"summary": "Barriers for holes were compared with 18 photoemission values from three groups, mostly of simple oxides on GaN. A change of insulator within one group's values was 0.63 eV off, against 1.03 eV for predicting no change, but among the metal oxides alone it was hardly better than predicting no change. Barriers for electrons failed the same check (1.6 eV off, no better than no change), and oxynitrides, the interface's own dipole and the other properties are unchecked.", "properties": {"barrier for holes": {"bar": "missed, with an error in a change of 0.63 eV, where 0.5 was allowed and predicting no change gives 1.03", "least_change_taken_as_resolved": "0.65 eV"}}, "failed": {"barrier for electrons": "an error in a change of 1.63 eV, against a bar of 0.50 and 1.60 for predicting no change"}}, "known_limit": "Against 12 measured cases on GaN and SiC, ten of this method's conduction edges were within about 0.8 eV, as often high as low. MgO's was about 3 eV too low, and that of an oxide of Al and Ti 1.5 eV too high. So a change in the barrier for electrons between insulators was no better than predicting none.", "caveats": ["By our own rule, a cell is partly crystallised if its cations' strongest Bragg peak is over half a perfect crystal's. Glassy ones have 0.15 to 0.4 of it, and some lie between.", "The hybrid's gaps of these glasses can miss those of real films by about 2 eV either way. Silica's is 9.9 eV against a measured 8.9 (Afanas'ev and Stesmans, 2000), and MgO's barriers on GaN are 2.3 eV for holes and 0.1 for electrons, against a measured 1.2 and 2.8 (Supardan and colleagues, 2019)."], "against_photoemission": "This very pair wasn't compared. In the check's Ga₂O₃ on GaN, the insulator's conduction edge over the channel's valence edge is 0.38 eV below one group's measured value, and the barrier for holes is within 0.1 eV of one group's measured value. This design may miss by another amount.", "quench_ps": 13.8, "partly_crystallised": false, "strongest_bragg_peak_of_the_cations": 0.251, "barriers_ev": {"electrons": 0.893, "holes": 1.983}, "r2scan_gap_at_one_k_point_ev": 2.279, "largest_force_left_ev_angstrom": 0.128, "structure_from_learned_potential": {"lattice_angstrom": [[9.567, 5.524, 0.0], [-9.567, 5.524, 0.0], [0.0, 0.0, 47.981]], "sites_fractional": [["Ga", 0.9987, 0.4962, 0.5854], ["Ga", 0.165, 0.8308, 0.5844], ["Ga", 0.9993, 0.9957, 0.5855], ["Ga", 0.1636, 0.332, 0.5825], ["Ga", 0.3289, 0.665, 0.5849], ["Ga", 0.333, 0.1636, 0.5834], ["Ga", 0.4968, 0.4918, 0.5816], ["Ga", 0.6484, 0.8117, 0.5846], ["Ga", 0.4977, 0.9941, 0.5874], ["Ga", 0.6691, 0.3333, 0.5865], ["Ga", 0.8348, 0.6668, 0.5818], ["Ga", 0.8297, 0.1601, 0.5838], ["N", 0.1614, 0.6632, 0.5709], ["N", 0.3353, 0.9971, 0.5718], ["N", 0.163, 0.1625, 0.571], ["N", 0.3331, 0.5009, 0.5705], ["N", 0.4951, 0.8311, 0.5712], ["N", 0.5018, 0.3271, 0.5706], ["N", 0.6641, 0.6587, 0.5696], ["N", 0.8246, 0.9864, 0.5736], ["N", 0.6615, 0.1624, 0.5727], ["N", 0.8337, 0.4979, 0.5713], ["N", 0.0014, 0.8335, 0.5705], ["N", 0.9944, 0.3275, 0.5706], ["Ga", 0.1656, 0.6661, 0.5307], ["Ga", 0.3343, 0.9994, 0.531], ["Ga", 0.166, 0.1658, 0.5305], ["Ga", 0.3334, 0.501, 0.5302], ["Ga", 0.4991, 0.8336, 0.5308], ["Ga", 0.501, 0.3322, 0.5303], ["Ga", 0.6665, 0.6662, 0.5296], ["Ga", 0.8323, 0.9977, 0.5315], ["Ga", 0.6649, 0.1659, 0.5315], ["Ga", 0.8335, 0.499, 0.5308], ["Ga", 0.001, 0.8339, 0.5302], ["Ga", 0.9991, 0.3331, 0.5304], ["N", 0.0, 0.5, 0.5173], ["N", 0.1667, 0.8333, 0.5173], ["N", 0.0, 0.0, 0.5173], ["N", 0.1667, 0.3333, 0.5173], ["N", 0.3333, 0.6667, 0.5173], ["N", 0.3333, 0.1667, 0.5173], ["N", 0.5, 0.5, 0.5173], ["N", 0.6667, 0.8333, 0.5173], ["N", 0.5, 0.0, 0.5173], ["N", 0.6667, 0.3333, 0.5173], ["N", 0.8333, 0.6667, 0.5173], ["N", 0.8333, 0.1667, 0.5173], ["Ga", 0.0, 0.5, 0.4765], ["Ga", 0.1667, 0.8333, 0.4765], ["Ga", 0.0, 0.0, 0.4765], ["Ga", 0.1667, 0.3333, 0.4765], ["Ga", 0.3333, 0.6667, 0.4765], ["Ga", 0.3333, 0.1667, 0.4765], ["Ga", 0.5, 0.5, 0.4765], ["Ga", 0.6667, 0.8333, 0.4765], ["Ga", 0.5, 0.0, 0.4765], ["Ga", 0.6667, 0.3333, 0.4765], ["Ga", 0.8333, 0.6667, 0.4765], ["Ga", 0.8333, 0.1667, 0.4765], ["N", 0.1667, 0.6667, 0.4632], ["N", 0.3333, 1.0, 0.4632], ["N", 0.1667, 0.1667, 0.4632], ["N", 0.3333, 0.5, 0.4632], ["N", 0.5, 0.8333, 0.4632], ["N", 0.5, 0.3333, 0.4632], ["N", 0.6667, 0.6667, 0.4632], ["N", 0.8333, 1.0, 0.4632], ["N", 0.6667, 0.1667, 0.4632], ["N", 0.8333, 0.5, 0.4632], ["N", 0.0, 0.8333, 0.4632], ["N", 1.0, 0.3333, 0.4632], ["Ga", 0.1667, 0.6667, 0.4224], ["Ga", 0.3333, 1.0, 0.4224], ["Ga", 0.1667, 0.1667, 0.4224], ["Ga", 0.3333, 0.5, 0.4224], ["Ga", 0.5, 0.8333, 0.4224], ["Ga", 0.5, 0.3333, 0.4224], ["Ga", 0.6667, 0.6667, 0.4224], ["Ga", 0.8333, 1.0, 0.4224], ["Ga", 0.6667, 0.1667, 0.4224], ["Ga", 0.8333, 0.5, 0.4224], ["Ga", 0.0, 0.8333, 0.4224], ["Ga", 1.0, 0.3333, 0.4224], ["N", 0.0, 0.5, 0.409], ["N", 0.1667, 0.8333, 0.409], ["N", 0.0, 0.0, 0.409], ["N", 0.1667, 0.3333, 0.409], ["N", 0.3333, 0.6667, 0.409], ["N", 0.3333, 0.1667, 0.409], ["N", 0.5, 0.5, 0.409], ["N", 0.6667, 0.8333, 0.409], ["N", 0.5, 0.0, 0.409], ["N", 0.6667, 0.3333, 0.409], ["N", 0.8333, 0.6667, 0.409], ["N", 0.8333, 0.1667, 0.409], ["Ga", 0.0, 0.5, 0.3682], ["Ga", 0.1667, 0.8333, 0.3682], ["Ga", 0.0, 0.0, 0.3682], ["Ga", 0.1667, 0.3333, 0.3682], ["Ga", 0.3333, 0.6667, 0.3682], ["Ga", 0.3333, 0.1667, 0.3682], ["Ga", 0.5, 0.5, 0.3682], ["Ga", 0.6667, 0.8333, 0.3682], ["Ga", 0.5, 0.0, 0.3682], ["Ga", 0.6667, 0.3333, 0.3682], ["Ga", 0.8333, 0.6667, 0.3682], ["Ga", 0.8333, 0.1667, 0.3682], ["N", 0.1667, 0.6667, 0.3549], ["N", 0.3333, 1.0, 0.3549], ["N", 0.1667, 0.1667, 0.3549], ["N", 0.3333, 0.5, 0.3549], ["N", 0.5, 0.8333, 0.3549], ["N", 0.5, 0.3333, 0.3549], ["N", 0.6667, 0.6667, 0.3549], ["N", 0.8333, 1.0, 0.3549], ["N", 0.6667, 0.1667, 0.3549], ["N", 0.8333, 0.5, 0.3549], ["N", 0.0, 0.8333, 0.3549], ["N", 1.0, 0.3333, 0.3549], ["H", 0.3333, 1.0, 0.3336], ["H", 0.1667, 0.1667, 0.3336], ["H", 0.3333, 0.5, 0.3336], ["H", 0.5, 0.8333, 0.3336], ["H", 0.6667, 0.6667, 0.3336], ["H", 0.6667, 0.1667, 0.3336], ["H", 0.8333, 0.5, 0.3336], ["H", 0.0, 0.8333, 0.3336], ["H", 1.0, 0.3333, 0.3336], ["Ga", 0.9969, 0.4992, 0.9977], ["Ga", 0.1667, 0.8319, 0.9974], ["Ga", 0.9983, 0.0015, 0.0047], ["Ga", 0.1671, 0.3342, 0.0032], ["Ga", 0.3275, 0.6586, 0.9971], ["Ga", 0.3297, 0.1634, 0.0014], ["Ga", 0.4979, 0.4959, 0.0009], ["Ga", 0.6667, 0.8342, 0.9996], ["Ga", 0.5016, 0.0125, 0.9956], ["Ga", 0.662, 0.3352, 0.0011], ["Ga", 0.834, 0.6704, 0.9996], ["Ga", 0.834, 0.1711, 0.9999], ["N", 0.1639, 0.6627, 0.0119], ["N", 0.3317, 0.996, 0.0127], ["N", 0.164, 0.1672, 0.0156], ["N", 0.3333, 0.5007, 0.0148], ["N", 0.4963, 0.8353, 0.0091], ["N", 0.4934, 0.3296, 0.015], ["N", 0.6663, 0.6658, 0.0131], ["N", 0.8304, 0.0033, 0.0142], ["N", 0.6677, 0.1695, 0.0134], ["N", 0.8344, 0.504, 0.0124], ["N", 0.0011, 0.8341, 0.0136], ["N", 0.0013, 0.3384, 0.0133], ["Ga", 0.1664, 0.6657, 0.0528], ["Ga", 0.3334, 0.9986, 0.0532], ["Ga", 0.1673, 0.1672, 0.0554], ["Ga", 0.3339, 0.501, 0.0545], ["Ga", 0.4985, 0.8339, 0.0521], ["Ga", 0.4989, 0.3329, 0.0547], ["Ga", 0.6668, 0.6665, 0.0538], ["Ga", 0.8322, 0.0008, 0.0545], ["Ga", 0.6661, 0.1662, 0.0536], ["Ga", 0.8342, 0.5008, 0.0536], ["Ga", 0.001, 0.8325, 0.0542], ["Ga", 0.9999, 0.3346, 0.054], ["N", 0.0, 0.5, 0.0675], ["N", 0.1667, 0.8333, 0.0675], ["N", 0.0, 0.0, 0.0675], ["N", 0.1667, 0.3333, 0.0675], ["N", 0.3333, 0.6667, 0.0675], ["N", 0.3333, 0.1667, 0.0675], ["N", 0.5, 0.5, 0.0675], ["N", 0.6667, 0.8333, 0.0675], ["N", 0.5, 0.0, 0.0675], ["N", 0.6667, 0.3333, 0.0675], ["N", 0.8333, 0.6667, 0.0675], ["N", 0.8333, 0.1667, 0.0675], ["Ga", 0.0, 0.5, 0.1083], ["Ga", 0.1667, 0.8333, 0.1083], ["Ga", 0.0, 0.0, 0.1083], ["Ga", 0.1667, 0.3333, 0.1083], ["Ga", 0.3333, 0.6667, 0.1083], ["Ga", 0.3333, 0.1667, 0.1083], ["Ga", 0.5, 0.5, 0.1083], ["Ga", 0.6667, 0.8333, 0.1083], ["Ga", 0.5, 0.0, 0.1083], ["Ga", 0.6667, 0.3333, 0.1083], ["Ga", 0.8333, 0.6667, 0.1083], ["Ga", 0.8333, 0.1667, 0.1083], ["N", 0.1667, 0.6667, 0.1216], ["N", 0.3333, 1.0, 0.1216], ["N", 0.1667, 0.1667, 0.1216], ["N", 0.3333, 0.5, 0.1216], ["N", 0.5, 0.8333, 0.1216], ["N", 0.5, 0.3333, 0.1216], ["N", 0.6667, 0.6667, 0.1216], ["N", 0.8333, 1.0, 0.1216], ["N", 0.6667, 0.1667, 0.1216], ["N", 0.8333, 0.5, 0.1216], ["N", 0.0, 0.8333, 0.1216], ["N", 1.0, 0.3333, 0.1216], ["Ga", 0.1667, 0.6667, 0.1624], ["Ga", 0.3333, 1.0, 0.1624], ["Ga", 0.1667, 0.1667, 0.1624], ["Ga", 0.3333, 0.5, 0.1624], ["Ga", 0.5, 0.8333, 0.1624], ["Ga", 0.5, 0.3333, 0.1624], ["Ga", 0.6667, 0.6667, 0.1624], ["Ga", 0.8333, 1.0, 0.1624], ["Ga", 0.6667, 0.1667, 0.1624], ["Ga", 0.8333, 0.5, 0.1624], ["Ga", 0.0, 0.8333, 0.1624], ["Ga", 1.0, 0.3333, 0.1624], ["N", 0.0, 0.5, 0.1757], ["N", 0.1667, 0.8333, 0.1757], ["N", 0.0, 0.0, 0.1757], ["N", 0.1667, 0.3333, 0.1757], ["N", 0.3333, 0.6667, 0.1757], ["N", 0.3333, 0.1667, 0.1757], ["N", 0.5, 0.5, 0.1757], ["N", 0.6667, 0.8333, 0.1757], ["N", 0.5, 0.0, 0.1757], ["N", 0.6667, 0.3333, 0.1757], ["N", 0.8333, 0.6667, 0.1757], ["N", 0.8333, 0.1667, 0.1757], ["Ga", 0.0, 0.5, 0.2165], ["Ga", 0.1667, 0.8333, 0.2165], ["Ga", 0.0, 0.0, 0.2165], ["Ga", 0.1667, 0.3333, 0.2165], ["Ga", 0.3333, 0.6667, 0.2165], ["Ga", 0.3333, 0.1667, 0.2165], ["Ga", 0.5, 0.5, 0.2165], ["Ga", 0.6667, 0.8333, 0.2165], ["Ga", 0.5, 0.0, 0.2165], ["Ga", 0.6667, 0.3333, 0.2165], ["Ga", 0.8333, 0.6667, 0.2165], ["Ga", 0.8333, 0.1667, 0.2165], ["N", 0.1667, 0.6667, 0.2299], ["N", 0.3333, 1.0, 0.2299], ["N", 0.1667, 0.1667, 0.2299], ["N", 0.3333, 0.5, 0.2299], ["N", 0.5, 0.8333, 0.2299], ["N", 0.5, 0.3333, 0.2299], ["N", 0.6667, 0.6667, 0.2299], ["N", 0.8333, 1.0, 0.2299], ["N", 0.6667, 0.1667, 0.2299], ["N", 0.8333, 0.5, 0.2299], ["N", 0.0, 0.8333, 0.2299], ["N", 1.0, 0.3333, 0.2299], ["H", 0.3333, 1.0, 0.2511], ["H", 0.1667, 0.1667, 0.2511], ["H", 0.3333, 0.5, 0.2511], ["H", 0.5, 0.8333, 0.2511], ["H", 0.6667, 0.6667, 0.2511], ["H", 0.6667, 0.1667, 0.2511], ["H", 0.8333, 0.5, 0.2511], ["H", 0.0, 0.8333, 0.2511], ["H", 1.0, 0.3333, 0.2511], ["O", 0.6343, 0.8433, 0.7134], ["O", 0.0547, 0.4526, 0.7257], ["O", 0.2325, 0.4116, 0.7616], ["O", 0.9243, 0.0768, 0.701], ["O", 0.2409, 0.7289, 0.7389], ["O", 0.217, 0.6604, 0.6708], ["Ga", 0.3416, 0.3551, 0.8324], ["O", 0.5712, 0.0921, 0.8195], ["O", 0.1838, 0.3086, 0.9633], ["O", 0.817, 0.1401, 0.8185], ["O", 0.3334, 0.4393, 0.9176], ["Si", 0.6589, 0.448, 0.8629], ["O", 0.497, 0.9609, 0.6278], ["O", 0.5721, 0.4827, 0.7649], ["O", 0.8075, 0.2444, 0.8695], ["O", 0.8497, 0.5502, 0.6711], ["O", 0.4431, 0.3033, 0.8093], ["O", 0.6341, 0.3591, 0.9653], ["O", 0.998, 0.0119, 0.9639], ["Ga", 0.816, 0.1304, 0.7548], ["O", 0.182, 0.8601, 0.6225], ["Ga", 0.6716, 0.0298, 0.6453], ["O", 0.7646, 0.9653, 0.7755], ["O", 0.1893, 0.173, 0.6633], ["O", 0.4758, 0.1758, 0.6981], ["O", 0.759, 0.3936, 0.8087], ["O", 0.0174, 0.8788, 0.7611], ["O", 0.2494, 0.8128, 0.7829], ["O", 0.1554, 0.7936, 0.9605], ["Si", 0.8756, 0.3185, 0.94], ["Ga", 0.9029, 0.4777, 0.735], ["O", 0.2777, 0.955, 0.6682], ["Ga", 0.4446, 0.1536, 0.8266], ["O", 0.2672, 0.0012, 0.8275], ["Ga", 0.1776, 0.5035, 0.6439], ["Ga", 0.0061, 0.6085, 0.8669], ["O", 0.2844, 0.5814, 0.9613], ["Ga", 0.1642, 0.6347, 0.7067], ["O", 0.4924, 0.9268, 0.75], ["O", 0.7192, 0.8473, 0.9632], ["Ga", 0.1794, 0.4235, 0.798], ["Ga", 0.6274, 0.4868, 0.7267], ["O", 0.824, 0.2993, 0.7642], ["O", 0.4664, 0.4736, 0.7165], ["Ga", 0.6405, 0.4802, 0.7994], ["O", 0.9684, 0.9774, 0.8167], ["Ga", 0.9765, 0.1433, 0.829], ["O", 0.0317, 0.3491, 0.6652], ["Ga", 0.0067, 0.6682, 0.9418], ["O", 0.2718, 0.1269, 0.9653], ["Si", 0.3253, 0.4686, 0.9501], ["O", 0.3165, 0.7447, 0.846], ["Ga", 0.7964, 0.9026, 0.6941], ["O", 0.9107, 0.8199, 0.6781], ["O", 0.7096, 0.3632, 0.6249], ["O", 0.7733, 0.6575, 0.7171], ["Ga", 0.8734, 0.3229, 0.6435], ["O", 0.8208, 0.5036, 0.8611], ["O", 0.4667, 0.8323, 0.7976], ["O", 0.5179, 0.0823, 0.9602], ["O", 0.5663, 0.7238, 0.6191], ["O", 0.1853, 0.327, 0.7098], ["O", 0.8267, 0.682, 0.6201], ["Ga", 0.253, 0.8251, 0.8221], ["O", 0.415, 0.6661, 0.7604], ["Ga", 0.8816, 0.8749, 0.7817], ["O", 0.7275, 0.3899, 0.7191], ["Ga", 0.9539, 0.8322, 0.8924], ["Ga", 0.434, 0.7087, 0.8275], ["O", 0.6074, 0.4908, 0.8901], ["O", 0.6972, 0.1042, 0.7235], ["O", 0.0044, 0.4796, 0.6236], ["Ga", 0.1523, 0.1713, 0.8833], ["Si", 0.3602, 0.0114, 0.6984], ["O", 0.1007, 0.9903, 0.8741], ["Ga", 0.0679, 0.2148, 0.6824], ["O", 0.8155, 0.1573, 0.622], ["O", 0.8725, 0.7221, 0.96], ["O", 0.1556, 0.2676, 0.8171], ["O", 0.6424, 0.61, 0.6596], ["Ga", 0.8453, 0.8306, 0.6416], ["O", 0.9223, 0.5592, 0.7688], ["Ga", 0.3038, 0.3177, 0.6388], ["Si", 0.9647, 0.3218, 0.8802], ["Si", 0.1532, 0.1488, 0.9519], ["O", 0.4614, 0.9352, 0.6963], ["O", 0.8674, 0.8774, 0.9176], ["O", 0.3238, 0.171, 0.6215], ["Si", 0.5146, 0.5919, 0.6401], ["O", 0.3263, 0.2958, 0.8691], ["O", 0.8716, 0.787, 0.8582], ["Ga", 0.6512, 0.9702, 0.8073], ["O", 0.7428, 0.9123, 0.6561], ["Ga", 0.0623, 0.9097, 0.8389], ["O", 0.4669, 0.2333, 0.9212], ["O", 0.3615, 0.509, 0.6554], ["Ga", 0.1854, 0.0189, 0.6423], ["O", 0.1393, 0.1476, 0.9196], ["O", 0.0282, 0.4423, 0.8031], ["O", 0.0003, 0.2068, 0.753], ["Ga", 0.728, 0.7281, 0.8348], ["O", 0.9753, 0.3267, 0.9141], ["O", 0.7242, 0.2709, 0.9267], ["Si", 0.5675, 0.9387, 0.7206], ["O", 0.4905, 0.4563, 0.62], ["O", 0.0225, 0.2136, 0.8675], ["O", 0.003, 0.6983, 0.9029], ["Ga", 0.7303, 0.5197, 0.6423], ["Ga", 0.1484, 0.8372, 0.7505], ["O", 0.9528, 0.483, 0.9558], ["O", 0.726, 0.1926, 0.6679], ["O", 0.8698, 0.2119, 0.9631], ["Ga", 0.3003, 0.8187, 0.644], ["Ga", 0.4253, 0.5178, 0.7495], ["O", 0.0609, 0.4792, 0.8687], ["Si", 0.8898, 0.4242, 0.7878], ["O", 0.0725, 0.745, 0.8385], ["O", 0.0067, 0.6623, 0.7128], ["O", 0.765, 0.7011, 0.7986], ["Si", 0.8567, 0.8601, 0.9503], ["O", 0.6263, 0.8185, 0.8341], ["O", 0.0055, 0.9748, 0.6245], ["O", 0.2912, 0.6701, 0.622], ["O", 0.5809, 0.2804, 0.8539], ["O", 0.3536, 0.5211, 0.8177], ["Ga", 0.4428, 0.3684, 0.9057], ["Ga", 0.6564, 0.2215, 0.7004], ["Si", 0.5763, 0.2299, 0.9432], ["Si", 0.8834, 0.6716, 0.6938], ["O", 0.4664, 0.4882, 0.9639], ["O", 0.6155, 0.5273, 0.8371], ["Si", 0.3737, 0.7854, 0.7658], ["Ga", 0.7249, 0.2414, 0.8374], ["O", 0.2535, 0.9674, 0.7236], ["Si", 0.1125, 0.3416, 0.7366], ["O", 0.1775, 0.3524, 0.62]]}, "structure_after_r2scan": {"lattice_angstrom": [[9.567, 5.524, 0.0], [-9.567, 5.524, 0.0], [0.0, 0.0, 47.981]], "sites_fractional": [["Ga", 0.0018, 0.4993, 0.5857], ["Ga", 0.1672, 0.833, 0.5849], ["Ga", 0.0024, 0.9983, 0.5858], ["Ga", 0.1663, 0.3346, 0.583], ["Ga", 0.3316, 0.6678, 0.5851], ["Ga", 0.3357, 0.1659, 0.5836], ["Ga", 0.4995, 0.4946, 0.5819], ["Ga", 0.6514, 0.8146, 0.5848], ["Ga", 0.5008, 0.9969, 0.5876], ["Ga", 0.672, 0.3366, 0.5869], ["Ga", 0.8373, 0.6696, 0.5822], ["Ga", 0.8328, 0.163, 0.5841], ["N", 0.1641, 0.6659, 0.5711], ["N", 0.3375, 0.999, 0.572], ["N", 0.1656, 0.1652, 0.5713], ["N", 0.3355, 0.5032, 0.5707], ["N", 0.4978, 0.8335, 0.5714], ["N", 0.5042, 0.3297, 0.5709], ["N", 0.6665, 0.6612, 0.5698], ["N", 0.8276, 0.9893, 0.5737], ["N", 0.6645, 0.1656, 0.573], ["N", 0.8365, 0.5008, 0.5716], ["N", 0.0038, 0.8359, 0.5707], ["N", 0.9974, 0.3304, 0.5709], ["Ga", 0.1657, 0.6663, 0.5308], ["Ga", 0.3346, 0.9995, 0.5312], ["Ga", 0.1661, 0.166, 0.5307], ["Ga", 0.3335, 0.5012, 0.5303], ["Ga", 0.4992, 0.8338, 0.5309], ["Ga", 0.5012, 0.3323, 0.5305], ["Ga", 0.6667, 0.6663, 0.5298], ["Ga", 0.8324, 0.9978, 0.5315], ["Ga", 0.6649, 0.1661, 0.5316], ["Ga", 0.8337, 0.4993, 0.5309], ["Ga", 0.0012, 0.8341, 0.5304], ["Ga", 0.9994, 0.3333, 0.5305], ["N", 0.0, 0.5, 0.5173], ["N", 0.1667, 0.8333, 0.5173], ["N", 0.0, 0.0, 0.5173], ["N", 0.1667, 0.3333, 0.5173], ["N", 0.3333, 0.6667, 0.5173], ["N", 0.3333, 0.1667, 0.5173], ["N", 0.5, 0.5, 0.5173], ["N", 0.6667, 0.8333, 0.5173], ["N", 0.5, 0.0, 0.5173], ["N", 0.6667, 0.3333, 0.5173], ["N", 0.8333, 0.6667, 0.5173], ["N", 0.8333, 0.1667, 0.5173], ["Ga", 0.0, 0.5, 0.4765], ["Ga", 0.1667, 0.8333, 0.4765], ["Ga", 0.0, 0.0, 0.4765], ["Ga", 0.1667, 0.3333, 0.4765], ["Ga", 0.3333, 0.6667, 0.4765], ["Ga", 0.3333, 0.1667, 0.4765], ["Ga", 0.5, 0.5, 0.4765], ["Ga", 0.6667, 0.8333, 0.4765], ["Ga", 0.5, 0.0, 0.4765], ["Ga", 0.6667, 0.3333, 0.4765], ["Ga", 0.8333, 0.6667, 0.4765], ["Ga", 0.8333, 0.1667, 0.4765], ["N", 0.1667, 0.6667, 0.4632], ["N", 0.3333, 1.0, 0.4632], ["N", 0.1667, 0.1667, 0.4632], ["N", 0.3333, 0.5, 0.4632], ["N", 0.5, 0.8333, 0.4632], ["N", 0.5, 0.3333, 0.4632], ["N", 0.6667, 0.6667, 0.4632], ["N", 0.8333, 1.0, 0.4632], ["N", 0.6667, 0.1667, 0.4632], ["N", 0.8333, 0.5, 0.4632], ["N", 0.0, 0.8333, 0.4632], ["N", 1.0, 0.3333, 0.4632], ["Ga", 0.1667, 0.6667, 0.4224], ["Ga", 0.3333, 1.0, 0.4224], ["Ga", 0.1667, 0.1667, 0.4224], ["Ga", 0.3333, 0.5, 0.4224], ["Ga", 0.5, 0.8333, 0.4224], ["Ga", 0.5, 0.3333, 0.4224], ["Ga", 0.6667, 0.6667, 0.4224], ["Ga", 0.8333, 1.0, 0.4224], ["Ga", 0.6667, 0.1667, 0.4224], ["Ga", 0.8333, 0.5, 0.4224], ["Ga", 0.0, 0.8333, 0.4224], ["Ga", 1.0, 0.3333, 0.4224], ["N", 0.0, 0.5, 0.409], ["N", 0.1667, 0.8333, 0.409], ["N", 0.0, 0.0, 0.409], ["N", 0.1667, 0.3333, 0.409], ["N", 0.3333, 0.6667, 0.409], ["N", 0.3333, 0.1667, 0.409], ["N", 0.5, 0.5, 0.409], ["N", 0.6667, 0.8333, 0.409], ["N", 0.5, 0.0, 0.409], ["N", 0.6667, 0.3333, 0.409], ["N", 0.8333, 0.6667, 0.409], ["N", 0.8333, 0.1667, 0.409], ["Ga", 0.0, 0.5, 0.3682], ["Ga", 0.1667, 0.8333, 0.3682], ["Ga", 0.0, 0.0, 0.3682], ["Ga", 0.1667, 0.3333, 0.3682], ["Ga", 0.3333, 0.6667, 0.3682], ["Ga", 0.3333, 0.1667, 0.3682], ["Ga", 0.5, 0.5, 0.3682], ["Ga", 0.6667, 0.8333, 0.3682], ["Ga", 0.5, 0.0, 0.3682], ["Ga", 0.6667, 0.3333, 0.3682], ["Ga", 0.8333, 0.6667, 0.3682], ["Ga", 0.8333, 0.1667, 0.3682], ["N", 0.1667, 0.6667, 0.3549], ["N", 0.3333, 1.0, 0.3549], ["N", 0.1667, 0.1667, 0.3549], ["N", 0.3333, 0.5, 0.3549], ["N", 0.5, 0.8333, 0.3549], ["N", 0.5, 0.3333, 0.3549], ["N", 0.6667, 0.6667, 0.3549], ["N", 0.8333, 1.0, 0.3549], ["N", 0.6667, 0.1667, 0.3549], ["N", 0.8333, 0.5, 0.3549], ["N", 0.0, 0.8333, 0.3549], ["N", 1.0, 0.3333, 0.3549], ["H", 0.3333, 1.0, 0.3336], ["H", 0.1667, 0.1667, 0.3336], ["H", 0.3333, 0.5, 0.3336], ["H", 0.5, 0.8333, 0.3336], ["H", 0.6667, 0.6667, 0.3336], ["H", 0.6667, 0.1667, 0.3336], ["H", 0.8333, 0.5, 0.3336], ["H", 0.0, 0.8333, 0.3336], ["H", 1.0, 0.3333, 0.3336], ["Ga", 0.9979, 0.4998, 0.9982], ["Ga", 0.1675, 0.8328, 0.9981], ["Ga", 0.999, 0.0024, 0.005], ["Ga", 0.168, 0.3352, 0.0035], ["Ga", 0.328, 0.6594, 0.9975], ["Ga", 0.3307, 0.1642, 0.0018], ["Ga", 0.499, 0.4972, 0.0012], ["Ga", 0.6677, 0.8355, 0.9997], ["Ga", 0.5027, 0.0138, 0.9958], ["Ga", 0.6629, 0.3362, 0.0013], ["Ga", 0.8347, 0.6715, 0.9999], ["Ga", 0.8348, 0.172, 0.0003], ["N", 0.1648, 0.6634, 0.0122], ["N", 0.333, 0.9971, 0.0129], ["N", 0.1646, 0.1681, 0.0157], ["N", 0.3341, 0.5015, 0.0149], ["N", 0.4971, 0.8364, 0.0091], ["N", 0.4945, 0.3308, 0.0151], ["N", 0.6671, 0.6673, 0.0131], ["N", 0.8313, 0.0043, 0.0143], ["N", 0.6686, 0.1707, 0.0135], ["N", 0.8352, 0.505, 0.0125], ["N", 0.0016, 0.8352, 0.0138], ["N", 0.0023, 0.339, 0.0135], ["Ga", 0.1664, 0.6657, 0.0531], ["Ga", 0.3335, 0.9987, 0.0534], ["Ga", 0.1673, 0.1673, 0.0556], ["Ga", 0.3339, 0.501, 0.0547], ["Ga", 0.4985, 0.834, 0.0522], ["Ga", 0.4989, 0.333, 0.0548], ["Ga", 0.6669, 0.6665, 0.0539], ["Ga", 0.8322, 0.0008, 0.0546], ["Ga", 0.6661, 0.1663, 0.0538], ["Ga", 0.8342, 0.5009, 0.0537], ["Ga", 0.001, 0.8326, 0.0543], ["Ga", 0.0, 0.3347, 0.0543], ["N", 0.0, 0.5, 0.0675], ["N", 0.1667, 0.8333, 0.0675], ["N", 0.0, 0.0, 0.0675], ["N", 0.1667, 0.3333, 0.0675], ["N", 0.3333, 0.6667, 0.0675], ["N", 0.3333, 0.1667, 0.0675], ["N", 0.5, 0.5, 0.0675], ["N", 0.6667, 0.8333, 0.0675], ["N", 0.5, 0.0, 0.0675], ["N", 0.6667, 0.3333, 0.0675], ["N", 0.8333, 0.6667, 0.0675], ["N", 0.8333, 0.1667, 0.0675], ["Ga", 0.0, 0.5, 0.1083], ["Ga", 0.1667, 0.8333, 0.1083], ["Ga", 0.0, 0.0, 0.1083], ["Ga", 0.1667, 0.3333, 0.1083], ["Ga", 0.3333, 0.6667, 0.1083], ["Ga", 0.3333, 0.1667, 0.1083], ["Ga", 0.5, 0.5, 0.1083], ["Ga", 0.6667, 0.8333, 0.1083], ["Ga", 0.5, 0.0, 0.1083], ["Ga", 0.6667, 0.3333, 0.1083], ["Ga", 0.8333, 0.6667, 0.1083], ["Ga", 0.8333, 0.1667, 0.1083], ["N", 0.1667, 0.6667, 0.1216], ["N", 0.3333, 1.0, 0.1216], ["N", 0.1667, 0.1667, 0.1216], ["N", 0.3333, 0.5, 0.1216], ["N", 0.5, 0.8333, 0.1216], ["N", 0.5, 0.3333, 0.1216], ["N", 0.6667, 0.6667, 0.1216], ["N", 0.8333, 1.0, 0.1216], ["N", 0.6667, 0.1667, 0.1216], ["N", 0.8333, 0.5, 0.1216], ["N", 0.0, 0.8333, 0.1216], ["N", 1.0, 0.3333, 0.1216], ["Ga", 0.1667, 0.6667, 0.1624], ["Ga", 0.3333, 1.0, 0.1624], ["Ga", 0.1667, 0.1667, 0.1624], ["Ga", 0.3333, 0.5, 0.1624], ["Ga", 0.5, 0.8333, 0.1624], ["Ga", 0.5, 0.3333, 0.1624], ["Ga", 0.6667, 0.6667, 0.1624], ["Ga", 0.8333, 1.0, 0.1624], ["Ga", 0.6667, 0.1667, 0.1624], ["Ga", 0.8333, 0.5, 0.1624], ["Ga", 0.0, 0.8333, 0.1624], ["Ga", 1.0, 0.3333, 0.1624], ["N", 0.0, 0.5, 0.1757], ["N", 0.1667, 0.8333, 0.1757], ["N", 0.0, 0.0, 0.1757], ["N", 0.1667, 0.3333, 0.1757], ["N", 0.3333, 0.6667, 0.1757], ["N", 0.3333, 0.1667, 0.1757], ["N", 0.5, 0.5, 0.1757], ["N", 0.6667, 0.8333, 0.1757], ["N", 0.5, 0.0, 0.1757], ["N", 0.6667, 0.3333, 0.1757], ["N", 0.8333, 0.6667, 0.1757], ["N", 0.8333, 0.1667, 0.1757], ["Ga", 0.0, 0.5, 0.2165], ["Ga", 0.1667, 0.8333, 0.2165], ["Ga", 0.0, 0.0, 0.2165], ["Ga", 0.1667, 0.3333, 0.2165], ["Ga", 0.3333, 0.6667, 0.2165], ["Ga", 0.3333, 0.1667, 0.2165], ["Ga", 0.5, 0.5, 0.2165], ["Ga", 0.6667, 0.8333, 0.2165], ["Ga", 0.5, 0.0, 0.2165], ["Ga", 0.6667, 0.3333, 0.2165], ["Ga", 0.8333, 0.6667, 0.2165], ["Ga", 0.8333, 0.1667, 0.2165], ["N", 0.1667, 0.6667, 0.2299], ["N", 0.3333, 1.0, 0.2299], ["N", 0.1667, 0.1667, 0.2299], ["N", 0.3333, 0.5, 0.2299], ["N", 0.5, 0.8333, 0.2299], ["N", 0.5, 0.3333, 0.2299], ["N", 0.6667, 0.6667, 0.2299], ["N", 0.8333, 1.0, 0.2299], ["N", 0.6667, 0.1667, 0.2299], ["N", 0.8333, 0.5, 0.2299], ["N", 0.0, 0.8333, 0.2299], ["N", 1.0, 0.3333, 0.2299], ["H", 0.3333, 1.0, 0.2511], ["H", 0.1667, 0.1667, 0.2511], ["H", 0.3333, 0.5, 0.2511], ["H", 0.5, 0.8333, 0.2511], ["H", 0.6667, 0.6667, 0.2511], ["H", 0.6667, 0.1667, 0.2511], ["H", 0.8333, 0.5, 0.2511], ["H", 0.0, 0.8333, 0.2511], ["H", 1.0, 0.3333, 0.2511], ["O", 0.6435, 0.8511, 0.7142], ["O", 0.0639, 0.4594, 0.7267], ["O", 0.2425, 0.4196, 0.7625], ["O", 0.9326, 0.084, 0.7016], ["O", 0.2509, 0.7359, 0.7396], ["O", 0.2227, 0.6669, 0.6715], ["Ga", 0.3511, 0.3633, 0.8331], ["O", 0.5793, 0.0991, 0.8202], ["O", 0.1862, 0.3104, 0.9635], ["O", 0.8268, 0.1477, 0.8196], ["O", 0.3376, 0.442, 0.9178], ["Si", 0.6681, 0.455, 0.864], ["O", 0.5027, 0.9663, 0.6281], ["O", 0.5826, 0.4915, 0.7662], ["O", 0.8151, 0.2506, 0.8701], ["O", 0.8558, 0.5564, 0.6718], ["O", 0.4535, 0.3113, 0.8104], ["O", 0.6373, 0.3595, 0.9653], ["O", 0.0007, 0.0136, 0.9641], ["Ga", 0.8259, 0.138, 0.7556], ["O", 0.1862, 0.8644, 0.6229], ["Ga", 0.6776, 0.0359, 0.6457], ["O", 0.7755, 0.9739, 0.7766], ["O", 0.1951, 0.1781, 0.6639], ["O", 0.484, 0.1821, 0.699], ["O", 0.7687, 0.4011, 0.8095], ["O", 0.0268, 0.8846, 0.7622], ["O", 0.2588, 0.82, 0.7838], ["O", 0.1544, 0.7962, 0.9611], ["Si", 0.8786, 0.32, 0.9404], ["Ga", 0.9121, 0.4847, 0.7357], ["O", 0.2852, 0.9618, 0.6689], ["Ga", 0.4532, 0.1606, 0.8276], ["O", 0.276, 0.008, 0.8286], ["Ga", 0.1839, 0.5097, 0.6444], ["Ga", 0.0155, 0.6149, 0.8678], ["O", 0.287, 0.5832, 0.9615], ["Ga", 0.173, 0.6414, 0.7075], ["O", 0.5019, 0.9346, 0.7508], ["O", 0.7218, 0.8501, 0.9633], ["Ga", 0.1898, 0.4317, 0.7988], ["Ga", 0.6371, 0.4944, 0.7279], ["O", 0.8335, 0.3065, 0.7651], ["O", 0.4774, 0.4833, 0.7174], ["Ga", 0.6502, 0.4881, 0.8007], ["O", 0.9785, 0.9848, 0.8176], ["Ga", 0.9863, 0.1506, 0.8298], ["O", 0.038, 0.3546, 0.6657], ["Ga", 0.0076, 0.6695, 0.9424], ["O", 0.2745, 0.1293, 0.9657], ["Si", 0.3274, 0.4701, 0.9503], ["O", 0.3246, 0.7507, 0.8468], ["Ga", 0.8044, 0.9101, 0.6945], ["O", 0.9175, 0.8258, 0.6787], ["O", 0.7156, 0.3693, 0.6252], ["O", 0.7827, 0.6651, 0.7181], ["Ga", 0.8795, 0.3274, 0.644], ["O", 0.83, 0.5102, 0.8622], ["O", 0.4765, 0.8402, 0.7985], ["O", 0.5204, 0.0832, 0.9602], ["O", 0.5717, 0.7284, 0.6196], ["O", 0.1954, 0.3345, 0.7107], ["O", 0.832, 0.6876, 0.6206], ["Ga", 0.2619, 0.832, 0.8231], ["O", 0.4245, 0.6736, 0.7614], ["Ga", 0.8915, 0.8824, 0.7827], ["O", 0.7359, 0.3963, 0.7201], ["Ga", 0.9629, 0.8389, 0.8931], ["Ga", 0.4449, 0.7176, 0.8286], ["O", 0.6161, 0.4968, 0.8913], ["O", 0.7064, 0.112, 0.7244], ["O", 0.0102, 0.4834, 0.6239], ["Ga", 0.16, 0.177, 0.8838], ["Si", 0.368, 0.0177, 0.6991], ["O", 0.1102, 0.9966, 0.8747], ["Ga", 0.0768, 0.2227, 0.6834], ["O", 0.821, 0.1623, 0.6223], ["O", 0.8737, 0.7237, 0.9602], ["O", 0.1652, 0.2753, 0.8179], ["O", 0.6484, 0.6152, 0.6601], ["Ga", 0.8512, 0.8364, 0.6421], ["O", 0.9319, 0.5663, 0.7695], ["Ga", 0.3092, 0.3226, 0.6393], ["Si", 0.9719, 0.3271, 0.881], ["Si", 0.1561, 0.1508, 0.9522], ["O", 0.47, 0.9423, 0.6972], ["O", 0.872, 0.8809, 0.9178], ["O", 0.3273, 0.1752, 0.6218], ["Si", 0.5202, 0.5968, 0.6407], ["O", 0.3341, 0.3025, 0.8697], ["O", 0.8806, 0.7935, 0.859], ["Ga", 0.6608, 0.9781, 0.8083], ["O", 0.7497, 0.9192, 0.6567], ["Ga", 0.0711, 0.9154, 0.8397], ["O", 0.4713, 0.2361, 0.9212], ["O", 0.3674, 0.5142, 0.6561], ["Ga", 0.1911, 0.0238, 0.6429], ["O", 0.1441, 0.1506, 0.92], ["O", 0.0378, 0.4497, 0.8039], ["O", 0.0103, 0.2148, 0.7539], ["Ga", 0.7368, 0.7357, 0.8359], ["O", 0.9804, 0.3296, 0.9148], ["O", 0.7279, 0.272, 0.9269], ["Si", 0.5767, 0.9466, 0.7215], ["O", 0.4955, 0.4612, 0.6205], ["O", 0.03, 0.2196, 0.8682], ["O", 0.0094, 0.7032, 0.9036], ["Ga", 0.737, 0.5258, 0.6428], ["Ga", 0.1583, 0.8439, 0.7515], ["O", 0.9541, 0.4839, 0.9562], ["O", 0.7324, 0.1984, 0.6685], ["O", 0.8716, 0.213, 0.9635], ["Ga", 0.3055, 0.8241, 0.6444], ["Ga", 0.4351, 0.5252, 0.7506], ["O", 0.0696, 0.485, 0.8698], ["Si", 0.8994, 0.4315, 0.7886], ["O", 0.081, 0.7505, 0.8393], ["O", 0.0149, 0.6688, 0.7133], ["O", 0.7743, 0.7093, 0.7997], ["Si", 0.8592, 0.8623, 0.9504], ["O", 0.6372, 0.828, 0.8351], ["O", 0.0112, 0.979, 0.6249], ["O", 0.2962, 0.6756, 0.6223], ["O", 0.5898, 0.2876, 0.8548], ["O", 0.3638, 0.5299, 0.8185], ["Ga", 0.4497, 0.3736, 0.9062], ["Ga", 0.6648, 0.2283, 0.7012], ["Si", 0.5796, 0.2307, 0.9432], ["Si", 0.8914, 0.6783, 0.6944], ["O", 0.4679, 0.4892, 0.9641], ["O", 0.6252, 0.5351, 0.8384], ["Si", 0.3832, 0.7931, 0.7667], ["Ga", 0.733, 0.2483, 0.838], ["O", 0.2615, 0.9731, 0.7244], ["Si", 0.1227, 0.3493, 0.7375], ["O", 0.1837, 0.3583, 0.6205]]}, "definitions": "The barrier for holes is the channel's valence edge less the insulator's, and that for electrons is the insulator's conduction edge less the channel's. By our own rule, the glass's valence edge passes over one filled level for every 20 anions, which in oxides usually puts it 0.2 to 0.7 eV under the highest, and with nitrogen can put it further. Its conduction edge passes over up to as many empty levels that are spread over fewer than ten atoms.", "run_times": ["r²SCAN and HSE06 on the channel's crystal (4 atoms): 11 s on 16 vCPUs (Intel Xeon).", "melt, quench and vibrations of the glass with PET-MAD, 6 runs (122 atoms): 1,129 to 1,487 s each on 4 vCPUs (Intel Xeon).", "r²SCAN relaxation of the glass in the DFT code, 6 runs (122 atoms): 143 to 1,063 s each on 16 vCPUs (AMD EPYC, Intel Xeon).", "levels of the glass in the DFT code, once with HSE06 and twice with dielectric-dependent PBE0, 6 runs (122 atoms): 358 to 1,308 s each on 16 vCPUs (AMD EPYC, Intel Xeon).", "melt and quench of the insulator on the channel with PET-MAD, 10 runs (304 atoms): 1,395 to 2,077 s each on 16 vCPUs (AMD EPYC).", "r²SCAN relaxation of the stack in the DFT code, 10 runs (394 atoms): 307 to 1,203 s each on 16 vCPUs (AMD EPYC, Intel Xeon)."]}